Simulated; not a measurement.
{"formula": "Ti2Pd2AlSb", "space_group": "I-42d", "property": "refractive index and optical absorption", "method": {"name": "r²SCAN by independent particles, moved to HSE06's gap, without excitons, local fields, phonons or spin–orbit coupling", "program": "dft", "known_error": "In our tests on 54 crystals with direct gaps over 1.2 eV, it missed the refractive index measured below the gap by 3% on average, while Abbe numbers were about a quarter too high, and absorption near the edge was often only half the measured."}, "notes": ["If p, d or f levels of Sb form a band edge, spin–orbit coupling mixes them, which can brighten a weak or forbidden transition, though not one that parity forbids.", "The onsets share the error of HSE06's gap. In our tests on nine compounds of Pd, Pt or Ir without moments, none an oxide, fluoride or chloride, HSE06 missed the measured gap by 0.3 eV on average, either way.", "The remaining notes are on the crystal's structure and ground state.", "In an intermetallic compound, boride, carbide or silicide of a transition metal, the gap in r²SCAN can be too wide as well as too narrow."], "values": {"refractive_index_at_long_wavelengths": 4.59, "electronic_permittivity": 21.1, "refractive_index_at_589_nm": 4.48, "refractive_index_at_589_nm_by_polarisation": {"across c": 4.49, "along c": 4.46}, "birefringence_at_long_wavelengths": 0.032, "birefringence_at_589_nm": 0.03, "abbe_number": null, "onset_of_direct_absorption_at_1_per_μm_eV": 1.08, "onset_above_band_gap_eV": 0.21, "onset_of_direct_absorption_at_10_per_μm_eV": 1.45, "direct_absorption_at_589_nm_per_μm": 78, "efficiency_of_an_ideal_solar_cell_0.5_μm_thick_by_direct_absorption_percent": 23.8}, "structure": {"cell": {"a": 6.075, "c": 12.145}, "sites": [["Ti", "8c", 0, 0, 0.2448], ["Pd", "8d", 0.2383, 0.25, 0.125], ["Al", "4a", 0, 0, 0], ["Sb", "4b", 0, 0, 0.5]], "relaxed_in": "r²SCAN", "starting_structure": "a calculated one from the Open Quantum Materials Database"}, "ground_state": {"method": "r²SCAN", "program": "dft", "energy_above_hull_meV_per_atom": 59, "magnetic_order": "none"}, "notes_on_the_results": {"notes": ["Every transition is moved up by 0.19 eV, which makes the least direct gap 0.86 eV, as in HSE06. That is also its band gap.", "The transition across r²SCAN's least direct gap, at Γ, is forbidden or nearly so: its Kane energy 2|p|²/m is under 0.01 eV. The first transition at that point whose mean Kane energy is 1 eV or more lies 1.30 eV higher.", "The polarisations' onsets lie close together: their spread, from where one reaches 1 per μm to where all do, is 0.08 eV.", "Up to 8 eV, the mean ε₂, smoothed by 0.1 eV, has a peak of 35 at 1.8 eV.", "Light of 589 nm lies above the direct gap, so the index there is the real part of a complex one, which we haven't tested and which can change fast with the wavelength. The mean index doesn't rise from 656 nm to 486, where it is 5.36 and 3.72, so it has no Abbe number.", "Sunlight (AM1.5G) offers 52.1 mA/cm² above the band gap of 0.86 eV, of which a film 500 nm thick on a mirror, with no reflection at its front, absorbs 44.9. With only the radiative loss of a perfect absorber with that gap, a film's efficiency would be 23.8%."]}, "run_times": {"this_property": ["HSE06 single point with band energies (12 atoms, 75 k-points, bands at 5 k-points): 51 s on 16 vCPUs (AMD EPYC).", "r²SCAN single point with independent-particle optics (12 atoms, 147 k-points, 163 bands, k·p interpolation between the k-points): 1.8 min on 4 vCPUs (AMD EPYC).", "r²SCAN single point with independent-particle optics (12 atoms, 147 k-points, 1 k-point for the optics, 57 empty bands): 33 s on 4 vCPUs (AMD EPYC).", "Together these used 23 vCPU-minutes."]}}